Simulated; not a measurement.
{"material": "amorphous Hf₀.₉Sr₀.₁O₁.₁₆N₀.₅ on GaN", "family": "amorphous insulators on GaN and silicon carbide", "design": {"channel": "GaN", "host": "Hf", "guest": "Sr", "share": 0.1, "nitrogen": 0.3}, "what": "one periodic stack of amorphous Hf₀.₉Sr₀.₁O₁.₁₆N₀.₅ and GaN(0001), with two interfaces", "formula": "Ga120Hf36Sr4H18N142O52", "method": "Quenched from the melt with the learned potential PET-MAD, and partly relaxed in r²SCAN with the channel's inner planes held. The barriers use this stack's line-up, HSE06 edges for the channel, and dielectric-dependent PBE0 edges for the vibrating glass. The channel is two mirrored halves, whose backs are capped with hydrogen and face each other across a gap.", "check_against_measurements": {"summary": "Barriers for holes were compared with 18 photoemission values from three groups, mostly of simple oxides on GaN. A change of insulator within one group's values was 0.63 eV off, against 1.03 eV for predicting no change, but among the metal oxides alone it was hardly better than predicting no change. Barriers for electrons failed the same check (1.6 eV off, no better than no change), and oxynitrides, the interface's own dipole and the other properties are unchecked.", "properties": {"barrier for holes": {"bar": "missed, with an error in a change of 0.63 eV, where 0.5 was allowed and predicting no change gives 1.03", "least_change_taken_as_resolved": "0.65 eV"}}, "failed": {"barrier for electrons": "an error in a change of 1.63 eV, against a bar of 0.50 and 1.60 for predicting no change"}}, "known_limit": "Against 12 measured cases on GaN and SiC, ten of this method's conduction edges were within about 0.8 eV, as often high as low. MgO's was about 3 eV too low, and that of an oxide of Al and Ti 1.5 eV too high. So a change in the barrier for electrons between insulators was no better than predicting none.", "caveats": ["By our own rule, a cell is partly crystallised if its cations' strongest Bragg peak is over half a perfect crystal's. Glassy ones have 0.15 to 0.4 of it, and some lie between.", "The hybrid's gaps of these glasses can miss those of real films by about 2 eV either way. Silica's is 9.9 eV against a measured 8.9 (Afanas'ev and Stesmans, 2000), and MgO's barriers on GaN are 2.3 eV for holes and 0.1 for electrons, against a measured 1.2 and 2.8 (Supardan and colleagues, 2019)."], "against_photoemission": "This very pair wasn't compared. In the check's HfO₂ on GaN, the barrier for holes is 0.31 eV above the median of 2 series of measurements (whose values span 1.3 eV). Nitrogen moves the valence edge, and this design may miss by another amount.", "quench_ps": 13.8, "partly_crystallised": false, "strongest_bragg_peak_of_the_cations": 0.284, "barriers_ev": {"electrons": 1.625, "holes": -0.556}, "r2scan_gap_at_one_k_point_ev": 1.268, "largest_force_left_ev_angstrom": 0.294, "structure_from_learned_potential": {"lattice_angstrom": [[9.567, 5.524, 0.0], [-9.567, 5.524, 0.0], [0.0, 0.0, 45.211]], "sites_fractional": [["Ga", 0.9929, 0.5025, 0.62], ["Ga", 0.1635, 0.8347, 0.6175], ["Ga", 0.9927, 0.0013, 0.62], ["Ga", 0.1616, 0.3334, 0.6198], ["Ga", 0.322, 0.6651, 0.6199], ["Ga", 0.325, 0.1653, 0.62], ["Ga", 0.496, 0.5042, 0.6201], ["Ga", 0.6615, 0.8354, 0.6204], ["Ga", 0.4943, 0.0002, 0.6203], ["Ga", 0.657, 0.3337, 0.6208], ["Ga", 0.8279, 0.6696, 0.6214], ["Ga", 0.8266, 0.1704, 0.6223], ["N", 0.1584, 0.6656, 0.6051], ["N", 0.3314, 0.0031, 0.6058], ["N", 0.1607, 0.1668, 0.6058], ["N", 0.3288, 0.5019, 0.6066], ["N", 0.4932, 0.8324, 0.6068], ["N", 0.4917, 0.3342, 0.6066], ["N", 0.6617, 0.6698, 0.6062], ["N", 0.826, 0.0035, 0.6067], ["N", 0.6609, 0.1686, 0.6068], ["N", 0.8247, 0.5002, 0.6074], ["N", 0.9943, 0.8342, 0.606], ["N", 0.9931, 0.3345, 0.6067], ["Ga", 0.1656, 0.6659, 0.5624], ["Ga", 0.3339, 0.001, 0.5626], ["Ga", 0.1661, 0.1667, 0.5629], ["Ga", 0.333, 0.5003, 0.5632], ["Ga", 0.4994, 0.8332, 0.5633], ["Ga", 0.4991, 0.3334, 0.5632], ["Ga", 0.6663, 0.6673, 0.5631], ["Ga", 0.8323, 0.0008, 0.5633], ["Ga", 0.6665, 0.1671, 0.5634], ["Ga", 0.8322, 0.5, 0.5635], ["Ga", 0.9986, 0.8331, 0.563], ["Ga", 0.9987, 0.3332, 0.5634], ["N", 0.0, 0.5, 0.549], ["N", 0.1667, 0.8333, 0.549], ["N", 0.0, 0.0, 0.549], ["N", 0.1667, 0.3333, 0.549], ["N", 0.3333, 0.6667, 0.549], ["N", 0.3333, 0.1667, 0.549], ["N", 0.5, 0.5, 0.549], ["N", 0.6667, 0.8333, 0.549], ["N", 0.5, 0.0, 0.549], ["N", 0.6667, 0.3333, 0.549], ["N", 0.8333, 0.6667, 0.549], ["N", 0.8333, 0.1667, 0.549], ["Ga", 0.0, 0.5, 0.5057], ["Ga", 0.1667, 0.8333, 0.5057], ["Ga", 0.0, 0.0, 0.5057], ["Ga", 0.1667, 0.3333, 0.5057], ["Ga", 0.3333, 0.6667, 0.5057], ["Ga", 0.3333, 0.1667, 0.5057], ["Ga", 0.5, 0.5, 0.5057], ["Ga", 0.6667, 0.8333, 0.5057], ["Ga", 0.5, 0.0, 0.5057], ["Ga", 0.6667, 0.3333, 0.5057], ["Ga", 0.8333, 0.6667, 0.5057], ["Ga", 0.8333, 0.1667, 0.5057], ["N", 0.1667, 0.6667, 0.4915], ["N", 0.3333, 1.0, 0.4915], ["N", 0.1667, 0.1667, 0.4915], ["N", 0.3333, 0.5, 0.4915], ["N", 0.5, 0.8333, 0.4915], ["N", 0.5, 0.3333, 0.4915], ["N", 0.6667, 0.6667, 0.4915], ["N", 0.8333, 1.0, 0.4915], ["N", 0.6667, 0.1667, 0.4915], ["N", 0.8333, 0.5, 0.4915], ["N", 0.0, 0.8333, 0.4915], ["N", 1.0, 0.3333, 0.4915], ["Ga", 0.1667, 0.6667, 0.4483], ["Ga", 0.3333, 1.0, 0.4483], ["Ga", 0.1667, 0.1667, 0.4483], ["Ga", 0.3333, 0.5, 0.4483], ["Ga", 0.5, 0.8333, 0.4483], ["Ga", 0.5, 0.3333, 0.4483], ["Ga", 0.6667, 0.6667, 0.4483], ["Ga", 0.8333, 1.0, 0.4483], ["Ga", 0.6667, 0.1667, 0.4483], ["Ga", 0.8333, 0.5, 0.4483], ["Ga", 0.0, 0.8333, 0.4483], ["Ga", 1.0, 0.3333, 0.4483], ["N", 0.0, 0.5, 0.4341], ["N", 0.1667, 0.8333, 0.4341], ["N", 0.0, 0.0, 0.4341], ["N", 0.1667, 0.3333, 0.4341], ["N", 0.3333, 0.6667, 0.4341], ["N", 0.3333, 0.1667, 0.4341], ["N", 0.5, 0.5, 0.4341], ["N", 0.6667, 0.8333, 0.4341], ["N", 0.5, 0.0, 0.4341], ["N", 0.6667, 0.3333, 0.4341], ["N", 0.8333, 0.6667, 0.4341], ["N", 0.8333, 0.1667, 0.4341], ["Ga", 0.0, 0.5, 0.3908], ["Ga", 0.1667, 0.8333, 0.3908], ["Ga", 0.0, 0.0, 0.3908], ["Ga", 0.1667, 0.3333, 0.3908], ["Ga", 0.3333, 0.6667, 0.3908], ["Ga", 0.3333, 0.1667, 0.3908], ["Ga", 0.5, 0.5, 0.3908], ["Ga", 0.6667, 0.8333, 0.3908], ["Ga", 0.5, 0.0, 0.3908], ["Ga", 0.6667, 0.3333, 0.3908], ["Ga", 0.8333, 0.6667, 0.3908], ["Ga", 0.8333, 0.1667, 0.3908], ["N", 0.1667, 0.6667, 0.3767], ["N", 0.3333, 1.0, 0.3767], ["N", 0.1667, 0.1667, 0.3767], ["N", 0.3333, 0.5, 0.3767], ["N", 0.5, 0.8333, 0.3767], ["N", 0.5, 0.3333, 0.3767], ["N", 0.6667, 0.6667, 0.3767], ["N", 0.8333, 1.0, 0.3767], ["N", 0.6667, 0.1667, 0.3767], ["N", 0.8333, 0.5, 0.3767], ["N", 0.0, 0.8333, 0.3767], ["N", 1.0, 0.3333, 0.3767], ["H", 0.3333, 1.0, 0.3541], ["H", 0.1667, 0.1667, 0.3541], ["H", 0.3333, 0.5, 0.3541], ["H", 0.5, 0.8333, 0.3541], ["H", 0.6667, 0.6667, 0.3541], ["H", 0.6667, 0.1667, 0.3541], ["H", 0.8333, 0.5, 0.3541], ["H", 0.0, 0.8333, 0.3541], ["H", 1.0, 0.3333, 0.3541], ["Ga", 0.0004, 0.4966, 0.0079], ["Ga", 0.1667, 0.8336, 0.0004], ["Ga", 0.0013, 0.0021, 0.0078], ["Ga", 0.1708, 0.3354, 0.0008], ["Ga", 0.3385, 0.6662, 0.0077], ["Ga", 0.3366, 0.1691, 0.9988], ["Ga", 0.5047, 0.4979, 0.9973], ["Ga", 0.6733, 0.8295, 0.9993], ["Ga", 0.5065, 0.0038, 0.0008], ["Ga", 0.6681, 0.331, 0.9987], ["Ga", 0.8361, 0.6657, 0.9979], ["Ga", 0.8353, 0.167, 0.9942], ["N", 0.1694, 0.6659, 0.0147], ["N", 0.3345, 0.9993, 0.0134], ["N", 0.1694, 0.1686, 0.0149], ["N", 0.3385, 0.4997, 0.0147], ["N", 0.5057, 0.8334, 0.0141], ["N", 0.502, 0.3315, 0.0143], ["N", 0.6705, 0.6637, 0.0136], ["N", 0.834, 0.0024, 0.0141], ["N", 0.675, 0.1689, 0.0138], ["N", 0.8366, 0.502, 0.0146], ["N", 0.9995, 0.8326, 0.0143], ["N", 0.0003, 0.3295, 0.0137], ["Ga", 0.1671, 0.6678, 0.0593], ["Ga", 0.3343, 0.0012, 0.057], ["Ga", 0.1691, 0.168, 0.0585], ["Ga", 0.335, 0.4983, 0.0583], ["Ga", 0.503, 0.8356, 0.0582], ["Ga", 0.5006, 0.3332, 0.0569], ["Ga", 0.6668, 0.6657, 0.0567], ["Ga", 0.8315, 0.0009, 0.0577], ["Ga", 0.6689, 0.1682, 0.0567], ["Ga", 0.831, 0.4999, 0.0581], ["Ga", 0.9989, 0.8313, 0.0582], ["Ga", 0.9989, 0.3297, 0.0579], ["N", 0.0, 0.5, 0.0716], ["N", 0.1667, 0.8333, 0.0716], ["N", 0.0, 0.0, 0.0716], ["N", 0.1667, 0.3333, 0.0716], ["N", 0.3333, 0.6667, 0.0716], ["N", 0.3333, 0.1667, 0.0716], ["N", 0.5, 0.5, 0.0716], ["N", 0.6667, 0.8333, 0.0716], ["N", 0.5, 0.0, 0.0716], ["N", 0.6667, 0.3333, 0.0716], ["N", 0.8333, 0.6667, 0.0716], ["N", 0.8333, 0.1667, 0.0716], ["Ga", 0.0, 0.5, 0.1149], ["Ga", 0.1667, 0.8333, 0.1149], ["Ga", 0.0, 0.0, 0.1149], ["Ga", 0.1667, 0.3333, 0.1149], ["Ga", 0.3333, 0.6667, 0.1149], ["Ga", 0.3333, 0.1667, 0.1149], ["Ga", 0.5, 0.5, 0.1149], ["Ga", 0.6667, 0.8333, 0.1149], ["Ga", 0.5, 0.0, 0.1149], ["Ga", 0.6667, 0.3333, 0.1149], ["Ga", 0.8333, 0.6667, 0.1149], ["Ga", 0.8333, 0.1667, 0.1149], ["N", 0.1667, 0.6667, 0.1291], ["N", 0.3333, 1.0, 0.1291], ["N", 0.1667, 0.1667, 0.1291], ["N", 0.3333, 0.5, 0.1291], ["N", 0.5, 0.8333, 0.1291], ["N", 0.5, 0.3333, 0.1291], ["N", 0.6667, 0.6667, 0.1291], ["N", 0.8333, 1.0, 0.1291], ["N", 0.6667, 0.1667, 0.1291], ["N", 0.8333, 0.5, 0.1291], ["N", 0.0, 0.8333, 0.1291], ["N", 1.0, 0.3333, 0.1291], ["Ga", 0.1667, 0.6667, 0.1723], ["Ga", 0.3333, 1.0, 0.1723], ["Ga", 0.1667, 0.1667, 0.1723], ["Ga", 0.3333, 0.5, 0.1723], ["Ga", 0.5, 0.8333, 0.1723], ["Ga", 0.5, 0.3333, 0.1723], ["Ga", 0.6667, 0.6667, 0.1723], ["Ga", 0.8333, 1.0, 0.1723], ["Ga", 0.6667, 0.1667, 0.1723], ["Ga", 0.8333, 0.5, 0.1723], ["Ga", 0.0, 0.8333, 0.1723], ["Ga", 1.0, 0.3333, 0.1723], ["N", 0.0, 0.5, 0.1865], ["N", 0.1667, 0.8333, 0.1865], ["N", 0.0, 0.0, 0.1865], ["N", 0.1667, 0.3333, 0.1865], ["N", 0.3333, 0.6667, 0.1865], ["N", 0.3333, 0.1667, 0.1865], ["N", 0.5, 0.5, 0.1865], ["N", 0.6667, 0.8333, 0.1865], ["N", 0.5, 0.0, 0.1865], ["N", 0.6667, 0.3333, 0.1865], ["N", 0.8333, 0.6667, 0.1865], ["N", 0.8333, 0.1667, 0.1865], ["Ga", 0.0, 0.5, 0.2298], ["Ga", 0.1667, 0.8333, 0.2298], ["Ga", 0.0, 0.0, 0.2298], ["Ga", 0.1667, 0.3333, 0.2298], ["Ga", 0.3333, 0.6667, 0.2298], ["Ga", 0.3333, 0.1667, 0.2298], ["Ga", 0.5, 0.5, 0.2298], ["Ga", 0.6667, 0.8333, 0.2298], ["Ga", 0.5, 0.0, 0.2298], ["Ga", 0.6667, 0.3333, 0.2298], ["Ga", 0.8333, 0.6667, 0.2298], ["Ga", 0.8333, 0.1667, 0.2298], ["N", 0.1667, 0.6667, 0.2439], ["N", 0.3333, 1.0, 0.2439], ["N", 0.1667, 0.1667, 0.2439], ["N", 0.3333, 0.5, 0.2439], ["N", 0.5, 0.8333, 0.2439], ["N", 0.5, 0.3333, 0.2439], ["N", 0.6667, 0.6667, 0.2439], ["N", 0.8333, 1.0, 0.2439], ["N", 0.6667, 0.1667, 0.2439], ["N", 0.8333, 0.5, 0.2439], ["N", 0.0, 0.8333, 0.2439], ["N", 1.0, 0.3333, 0.2439], ["H", 0.3333, 1.0, 0.2665], ["H", 0.1667, 0.1667, 0.2665], ["H", 0.3333, 0.5, 0.2665], ["H", 0.5, 0.8333, 0.2665], ["H", 0.6667, 0.6667, 0.2665], ["H", 0.6667, 0.1667, 0.2665], ["H", 0.8333, 0.5, 0.2665], ["H", 0.0, 0.8333, 0.2665], ["H", 1.0, 0.3333, 0.2665], ["Hf", 0.3283, 0.3302, 0.9336], ["Hf", 0.4761, 0.2273, 0.8696], ["O", 0.7536, 0.2917, 0.7229], ["O", 0.0516, 0.6379, 0.7484], ["Hf", 0.0268, 0.2873, 0.9287], ["O", 0.6147, 0.3049, 0.6621], ["O", 0.1313, 0.0627, 0.7218], ["O", 0.8447, 0.9062, 0.7991], ["Hf", 0.8091, 0.5855, 0.8684], ["Hf", 0.4572, 0.3298, 0.6856], ["Hf", 0.7752, 0.1516, 0.8758], ["O", 0.3082, 0.1563, 0.662], ["Sr", 0.9884, 0.8478, 0.7514], ["Hf", 0.3198, 0.0904, 0.8037], ["Hf", 0.4091, 0.9861, 0.7434], ["N", 0.9644, 0.0458, 0.8496], ["N", 0.7122, 0.0189, 0.7744], ["O", 0.4454, 0.7852, 0.9188], ["Hf", 0.84, 0.0085, 0.6855], ["O", 0.4744, 0.1687, 0.7147], ["O", 0.5055, 0.9956, 0.6619], ["O", 0.0941, 0.5176, 0.9367], ["N", 0.1079, 0.3191, 0.8256], ["O", 0.1814, 0.3482, 0.9607], ["Hf", 0.6729, 0.6669, 0.6892], ["O", 0.6911, 0.3555, 0.9596], ["N", 0.1215, 0.1811, 0.9112], ["N", 0.7415, 0.699, 0.8423], ["O", 0.9988, 0.5124, 0.6619], ["N", 0.8499, 0.1548, 0.9524], ["O", 0.4854, 0.3328, 0.9072], ["O", 0.3585, 0.8968, 0.8238], ["Hf", 0.2303, 0.6316, 0.7503], ["O", 0.1535, 0.3403, 0.6601], ["O", 0.1396, 0.8023, 0.9612], ["N", 0.6057, 0.482, 0.7165], ["N", 0.8203, 0.1813, 0.6655], ["N", 0.2391, 0.6478, 0.8606], ["N", 0.1632, 0.5914, 0.7969], ["Hf", 0.4604, 0.5133, 0.7415], ["O", 0.5084, 0.1589, 0.8275], ["Hf", 0.1535, 0.2293, 0.742], ["Hf", 0.2984, 0.3653, 0.8078], ["Hf", 0.2026, 0.8439, 0.8625], ["N", 0.306, 0.8068, 0.7151], ["N", 0.7301, 0.9746, 0.8965], ["O", 0.5654, 0.8412, 0.8278], ["Hf", 0.5698, 0.014, 0.8063], ["N", 0.989, 0.3156, 0.8826], ["O", 0.7122, 0.6367, 0.9017], ["Sr", 0.3367, 0.9874, 0.9329], ["Hf", 0.9673, 0.5683, 0.7889], ["N", 0.789, 0.8563, 0.7171], ["O", 0.6127, 0.9932, 0.7146], ["Hf", 0.454, 0.81, 0.6862], ["O", 0.8048, 0.6689, 0.6613], ["O", 0.9662, 0.1981, 0.7152], ["O", 0.741, 0.4574, 0.782], ["Hf", 0.6441, 0.1687, 0.6863], ["Sr", 0.5692, 0.7143, 0.8813], ["Hf", 0.951, 0.8599, 0.8325], ["Hf", 0.6386, 0.8498, 0.7435], ["O", 0.992, 0.1803, 0.7698], ["N", 0.9958, 0.7788, 0.8702], ["O", 0.6572, 0.8375, 0.6634], ["N", 0.5006, 0.4827, 0.9567], ["O", 0.1288, 0.5126, 0.7121], ["N", 0.9845, 0.9994, 0.6617], ["O", 0.3014, 0.6797, 0.6605], ["Hf", 0.0601, 0.4555, 0.8463], ["O", 0.9642, 0.7389, 0.7988], ["O", 0.3098, 0.1656, 0.959], ["N", 0.492, 0.6848, 0.7151], ["N", 0.7517, 0.1522, 0.83], ["O", 0.1773, 0.845, 0.6581], ["O", 0.4216, 0.8187, 0.7694], ["Hf", 0.8293, 0.1995, 0.752], ["O", 0.4706, 0.3796, 0.7721], ["O", 0.8777, 0.3357, 0.7835], ["O", 0.3214, 0.0267, 0.881], ["O", 0.852, 0.5107, 0.9071], ["Hf", 0.6608, 0.4832, 0.9341], ["N", 0.3213, 0.2547, 0.8411], ["Hf", 0.2674, 0.6284, 0.9073], ["O", 0.8488, 0.6502, 0.9571], ["Hf", 0.1278, 0.218, 0.8658], ["O", 0.1737, 0.758, 0.9064], ["O", 0.5231, 0.0056, 0.961], ["O", 0.5064, 0.5042, 0.6616], ["Hf", 0.6076, 0.3363, 0.75], ["O", 0.034, 0.7932, 0.7035], ["Hf", 0.1333, 0.9812, 0.6821], ["Hf", 0.0097, 0.6407, 0.9333], ["O", 0.3091, 0.4745, 0.9042], ["O", 0.7001, 0.8422, 0.9593], ["Hf", 0.1238, 0.6887, 0.6895], ["O", 0.3206, 0.3422, 0.7141], ["N", 0.9021, 0.4887, 0.8354], ["O", 0.2217, 0.1836, 0.7814], ["O", 0.2638, 0.4533, 0.7597], ["Hf", 0.6475, 0.7332, 0.8098], ["Hf", 0.0188, 0.3566, 0.6826], ["Hf", 0.6575, 0.9688, 0.9378], ["O", 0.2537, 0.9646, 0.7667], ["Hf", 0.7168, 0.3285, 0.8176], ["O", 0.62, 0.1797, 0.8868], ["Hf", 0.9064, 0.1142, 0.811], ["Hf", 0.339, 0.7055, 0.8196], ["N", 0.545, 0.1464, 0.7736], ["Sr", 0.9161, 0.9156, 0.9094], ["O", 0.6122, 0.6795, 0.7668], ["O", 0.4296, 0.576, 0.8169], ["O", 0.6412, 0.4028, 0.8503], ["O", 0.1672, 0.9571, 0.8288]]}, "structure_after_r2scan": {"lattice_angstrom": [[9.567, 5.524, 0.0], [-9.567, 5.524, 0.0], [0.0, 0.0, 45.211]], "sites_fractional": [["Ga", 0.997, 0.5024, 0.6212], ["Ga", 0.1663, 0.8335, 0.6187], ["Ga", 0.9965, 0.0004, 0.6209], ["Ga", 0.1638, 0.3335, 0.6205], ["Ga", 0.326, 0.6653, 0.6204], ["Ga", 0.328, 0.1646, 0.6206], ["Ga", 0.4989, 0.503, 0.6204], ["Ga", 0.6646, 0.8344, 0.6209], ["Ga", 0.4984, 0.9999, 0.6209], ["Ga", 0.6605, 0.3327, 0.6205], ["Ga", 0.8314, 0.6687, 0.6213], ["Ga", 0.8314, 0.1699, 0.6223], ["N", 0.1618, 0.6654, 0.6056], ["N", 0.3341, 0.002, 0.6062], ["N", 0.1639, 0.167, 0.6063], ["N", 0.3315, 0.5014, 0.6068], ["N", 0.4968, 0.8322, 0.6069], ["N", 0.4946, 0.3333, 0.6066], ["N", 0.6646, 0.6691, 0.6063], ["N", 0.8297, 0.0019, 0.6069], ["N", 0.6642, 0.1676, 0.6067], ["N", 0.8288, 0.4994, 0.6074], ["N", 0.9983, 0.8339, 0.6062], ["N", 0.9968, 0.3356, 0.6066], ["Ga", 0.1658, 0.666, 0.5629], ["Ga", 0.3341, 0.0007, 0.5631], ["Ga", 0.1663, 0.1667, 0.5633], ["Ga", 0.3331, 0.5002, 0.5635], ["Ga", 0.4999, 0.8332, 0.5635], ["Ga", 0.4992, 0.3332, 0.5634], ["Ga", 0.6666, 0.6673, 0.5633], ["Ga", 0.8329, 0.0006, 0.5637], ["Ga", 0.6668, 0.1668, 0.5636], ["Ga", 0.833, 0.5, 0.5638], ["Ga", 0.9994, 0.8334, 0.5633], ["Ga", 0.9992, 0.3335, 0.5636], ["N", 0.0, 0.5, 0.549], ["N", 0.1667, 0.8333, 0.549], ["N", 0.0, 0.0, 0.549], ["N", 0.1667, 0.3333, 0.549], ["N", 0.3333, 0.6667, 0.549], ["N", 0.3333, 0.1667, 0.549], ["N", 0.5, 0.5, 0.549], ["N", 0.6667, 0.8333, 0.549], ["N", 0.5, 0.0, 0.549], ["N", 0.6667, 0.3333, 0.549], ["N", 0.8333, 0.6667, 0.549], ["N", 0.8333, 0.1667, 0.549], ["Ga", 0.0, 0.5, 0.5057], ["Ga", 0.1667, 0.8333, 0.5057], ["Ga", 0.0, 0.0, 0.5057], ["Ga", 0.1667, 0.3333, 0.5057], ["Ga", 0.3333, 0.6667, 0.5057], ["Ga", 0.3333, 0.1667, 0.5057], ["Ga", 0.5, 0.5, 0.5057], ["Ga", 0.6667, 0.8333, 0.5057], ["Ga", 0.5, 0.0, 0.5057], ["Ga", 0.6667, 0.3333, 0.5057], ["Ga", 0.8333, 0.6667, 0.5057], ["Ga", 0.8333, 0.1667, 0.5057], ["N", 0.1667, 0.6667, 0.4915], ["N", 0.3333, 1.0, 0.4915], ["N", 0.1667, 0.1667, 0.4915], ["N", 0.3333, 0.5, 0.4915], ["N", 0.5, 0.8333, 0.4915], ["N", 0.5, 0.3333, 0.4915], ["N", 0.6667, 0.6667, 0.4915], ["N", 0.8333, 1.0, 0.4915], ["N", 0.6667, 0.1667, 0.4915], ["N", 0.8333, 0.5, 0.4915], ["N", 0.0, 0.8333, 0.4915], ["N", 1.0, 0.3333, 0.4915], ["Ga", 0.1667, 0.6667, 0.4483], ["Ga", 0.3333, 1.0, 0.4483], ["Ga", 0.1667, 0.1667, 0.4483], ["Ga", 0.3333, 0.5, 0.4483], ["Ga", 0.5, 0.8333, 0.4483], ["Ga", 0.5, 0.3333, 0.4483], ["Ga", 0.6667, 0.6667, 0.4483], ["Ga", 0.8333, 1.0, 0.4483], ["Ga", 0.6667, 0.1667, 0.4483], ["Ga", 0.8333, 0.5, 0.4483], ["Ga", 0.0, 0.8333, 0.4483], ["Ga", 1.0, 0.3333, 0.4483], ["N", 0.0, 0.5, 0.4341], ["N", 0.1667, 0.8333, 0.4341], ["N", 0.0, 0.0, 0.4341], ["N", 0.1667, 0.3333, 0.4341], ["N", 0.3333, 0.6667, 0.4341], ["N", 0.3333, 0.1667, 0.4341], ["N", 0.5, 0.5, 0.4341], ["N", 0.6667, 0.8333, 0.4341], ["N", 0.5, 0.0, 0.4341], ["N", 0.6667, 0.3333, 0.4341], ["N", 0.8333, 0.6667, 0.4341], ["N", 0.8333, 0.1667, 0.4341], ["Ga", 0.0, 0.5, 0.3908], ["Ga", 0.1667, 0.8333, 0.3908], ["Ga", 0.0, 0.0, 0.3908], ["Ga", 0.1667, 0.3333, 0.3908], ["Ga", 0.3333, 0.6667, 0.3908], ["Ga", 0.3333, 0.1667, 0.3908], ["Ga", 0.5, 0.5, 0.3908], ["Ga", 0.6667, 0.8333, 0.3908], ["Ga", 0.5, 0.0, 0.3908], ["Ga", 0.6667, 0.3333, 0.3908], ["Ga", 0.8333, 0.6667, 0.3908], ["Ga", 0.8333, 0.1667, 0.3908], ["N", 0.1667, 0.6667, 0.3767], ["N", 0.3333, 1.0, 0.3767], ["N", 0.1667, 0.1667, 0.3767], ["N", 0.3333, 0.5, 0.3767], ["N", 0.5, 0.8333, 0.3767], ["N", 0.5, 0.3333, 0.3767], ["N", 0.6667, 0.6667, 0.3767], ["N", 0.8333, 1.0, 0.3767], ["N", 0.6667, 0.1667, 0.3767], ["N", 0.8333, 0.5, 0.3767], ["N", 0.0, 0.8333, 0.3767], ["N", 1.0, 0.3333, 0.3767], ["H", 0.3333, 1.0, 0.3541], ["H", 0.1667, 0.1667, 0.3541], ["H", 0.3333, 0.5, 0.3541], ["H", 0.5, 0.8333, 0.3541], ["H", 0.6667, 0.6667, 0.3541], ["H", 0.6667, 0.1667, 0.3541], ["H", 0.8333, 0.5, 0.3541], ["H", 0.0, 0.8333, 0.3541], ["H", 1.0, 0.3333, 0.3541], ["Ga", 0.0005, 0.4981, 0.005], ["Ga", 0.1653, 0.8357, 0.9974], ["Ga", 0.0007, 0.0026, 0.0066], ["Ga", 0.1712, 0.3365, 0.9998], ["Ga", 0.3387, 0.6663, 0.0064], ["Ga", 0.3366, 0.1697, 0.9995], ["Ga", 0.5067, 0.4975, 0.9964], ["Ga", 0.6758, 0.8286, 0.9994], ["Ga", 0.5065, 0.0021, 0.0001], ["Ga", 0.667, 0.3289, 0.9991], ["Ga", 0.8374, 0.6647, 0.9961], ["Ga", 0.8344, 0.1654, 0.9941], ["N", 0.1697, 0.6684, 0.0132], ["N", 0.3341, 0.9979, 0.013], ["N", 0.1683, 0.1693, 0.0148], ["N", 0.3393, 0.5003, 0.0144], ["N", 0.5068, 0.8321, 0.014], ["N", 0.5024, 0.3316, 0.0147], ["N", 0.6728, 0.6627, 0.0134], ["N", 0.8341, 0.0021, 0.0146], ["N", 0.6736, 0.1665, 0.014], ["N", 0.8368, 0.5015, 0.0141], ["N", 0.9994, 0.833, 0.0135], ["N", 0.0014, 0.3319, 0.0133], ["Ga", 0.1667, 0.6679, 0.0581], ["Ga", 0.3338, 0.0004, 0.0564], ["Ga", 0.1685, 0.168, 0.058], ["Ga", 0.3351, 0.4985, 0.0576], ["Ga", 0.5029, 0.8353, 0.0577], ["Ga", 0.5007, 0.3335, 0.0568], ["Ga", 0.6673, 0.6653, 0.0562], ["Ga", 0.8319, 0.001, 0.0575], ["Ga", 0.6686, 0.1677, 0.0565], ["Ga", 0.8316, 0.5001, 0.0573], ["Ga", 0.9988, 0.8312, 0.0573], ["Ga", 0.9989, 0.3308, 0.0571], ["N", 0.0, 0.5, 0.0716], ["N", 0.1667, 0.8333, 0.0716], ["N", 0.0, 0.0, 0.0716], ["N", 0.1667, 0.3333, 0.0716], ["N", 0.3333, 0.6667, 0.0716], ["N", 0.3333, 0.1667, 0.0716], ["N", 0.5, 0.5, 0.0716], ["N", 0.6667, 0.8333, 0.0716], ["N", 0.5, 0.0, 0.0716], ["N", 0.6667, 0.3333, 0.0716], ["N", 0.8333, 0.6667, 0.0716], ["N", 0.8333, 0.1667, 0.0716], ["Ga", 0.0, 0.5, 0.1149], ["Ga", 0.1667, 0.8333, 0.1149], ["Ga", 0.0, 0.0, 0.1149], ["Ga", 0.1667, 0.3333, 0.1149], ["Ga", 0.3333, 0.6667, 0.1149], ["Ga", 0.3333, 0.1667, 0.1149], ["Ga", 0.5, 0.5, 0.1149], ["Ga", 0.6667, 0.8333, 0.1149], ["Ga", 0.5, 0.0, 0.1149], ["Ga", 0.6667, 0.3333, 0.1149], ["Ga", 0.8333, 0.6667, 0.1149], ["Ga", 0.8333, 0.1667, 0.1149], ["N", 0.1667, 0.6667, 0.1291], ["N", 0.3333, 1.0, 0.1291], ["N", 0.1667, 0.1667, 0.1291], ["N", 0.3333, 0.5, 0.1291], ["N", 0.5, 0.8333, 0.1291], ["N", 0.5, 0.3333, 0.1291], ["N", 0.6667, 0.6667, 0.1291], ["N", 0.8333, 1.0, 0.1291], ["N", 0.6667, 0.1667, 0.1291], ["N", 0.8333, 0.5, 0.1291], ["N", 0.0, 0.8333, 0.1291], ["N", 1.0, 0.3333, 0.1291], ["Ga", 0.1667, 0.6667, 0.1723], ["Ga", 0.3333, 1.0, 0.1723], ["Ga", 0.1667, 0.1667, 0.1723], ["Ga", 0.3333, 0.5, 0.1723], ["Ga", 0.5, 0.8333, 0.1723], ["Ga", 0.5, 0.3333, 0.1723], ["Ga", 0.6667, 0.6667, 0.1723], ["Ga", 0.8333, 1.0, 0.1723], ["Ga", 0.6667, 0.1667, 0.1723], ["Ga", 0.8333, 0.5, 0.1723], ["Ga", 0.0, 0.8333, 0.1723], ["Ga", 1.0, 0.3333, 0.1723], ["N", 0.0, 0.5, 0.1865], ["N", 0.1667, 0.8333, 0.1865], ["N", 0.0, 0.0, 0.1865], ["N", 0.1667, 0.3333, 0.1865], ["N", 0.3333, 0.6667, 0.1865], ["N", 0.3333, 0.1667, 0.1865], ["N", 0.5, 0.5, 0.1865], ["N", 0.6667, 0.8333, 0.1865], ["N", 0.5, 0.0, 0.1865], ["N", 0.6667, 0.3333, 0.1865], ["N", 0.8333, 0.6667, 0.1865], ["N", 0.8333, 0.1667, 0.1865], ["Ga", 0.0, 0.5, 0.2298], ["Ga", 0.1667, 0.8333, 0.2298], ["Ga", 0.0, 0.0, 0.2298], ["Ga", 0.1667, 0.3333, 0.2298], ["Ga", 0.3333, 0.6667, 0.2298], ["Ga", 0.3333, 0.1667, 0.2298], ["Ga", 0.5, 0.5, 0.2298], ["Ga", 0.6667, 0.8333, 0.2298], ["Ga", 0.5, 0.0, 0.2298], ["Ga", 0.6667, 0.3333, 0.2298], ["Ga", 0.8333, 0.6667, 0.2298], ["Ga", 0.8333, 0.1667, 0.2298], ["N", 0.1667, 0.6667, 0.2439], ["N", 0.3333, 1.0, 0.2439], ["N", 0.1667, 0.1667, 0.2439], ["N", 0.3333, 0.5, 0.2439], ["N", 0.5, 0.8333, 0.2439], ["N", 0.5, 0.3333, 0.2439], ["N", 0.6667, 0.6667, 0.2439], ["N", 0.8333, 1.0, 0.2439], ["N", 0.6667, 0.1667, 0.2439], ["N", 0.8333, 0.5, 0.2439], ["N", 0.0, 0.8333, 0.2439], ["N", 1.0, 0.3333, 0.2439], ["H", 0.3333, 1.0, 0.2665], ["H", 0.1667, 0.1667, 0.2665], ["H", 0.3333, 0.5, 0.2665], ["H", 0.5, 0.8333, 0.2665], ["H", 0.6667, 0.6667, 0.2665], ["H", 0.6667, 0.1667, 0.2665], ["H", 0.8333, 0.5, 0.2665], ["H", 0.0, 0.8333, 0.2665], ["H", 1.0, 0.3333, 0.2665], ["Hf", 0.3309, 0.3306, 0.9332], ["Hf", 0.4887, 0.2288, 0.8687], ["O", 0.7846, 0.3018, 0.7196], ["O", 0.0764, 0.6472, 0.7486], ["Hf", 0.0247, 0.2816, 0.929], ["O", 0.6225, 0.3033, 0.6614], ["O", 0.1421, 0.0617, 0.7233], ["O", 0.869, 0.8945, 0.8005], ["Hf", 0.8146, 0.5681, 0.8682], ["Hf", 0.466, 0.3292, 0.6858], ["Hf", 0.7766, 0.1395, 0.8751], ["O", 0.3138, 0.1544, 0.6623], ["Sr", 0.002, 0.8486, 0.754], ["Hf", 0.3171, 0.0939, 0.8076], ["Hf", 0.4346, 0.9979, 0.7429], ["N", 0.9719, 0.0359, 0.8509], ["N", 0.7307, 0.001, 0.7774], ["O", 0.4646, 0.7677, 0.9218], ["Hf", 0.8499, 0.0108, 0.687], ["O", 0.4945, 0.1757, 0.7146], ["O", 0.5168, 0.9962, 0.662], ["O", 0.0958, 0.528, 0.9346], ["N", 0.1129, 0.3143, 0.8278], ["O", 0.1873, 0.3609, 0.9601], ["Hf", 0.6834, 0.6684, 0.6892], ["O", 0.682, 0.3373, 0.96], ["N", 0.1221, 0.1753, 0.913], ["N", 0.7555, 0.6909, 0.8431], ["O", 0.0072, 0.515, 0.6629], ["N", 0.8514, 0.1489, 0.9532], ["O", 0.4839, 0.3187, 0.9078], ["O", 0.3731, 0.8858, 0.8278], ["Hf", 0.2557, 0.6395, 0.7506], ["O", 0.1521, 0.3412, 0.6605], ["O", 0.1341, 0.8167, 0.9581], ["N", 0.6188, 0.4835, 0.7152], ["N", 0.83, 0.1803, 0.6648], ["N", 0.2455, 0.6368, 0.8627], ["N", 0.1916, 0.5973, 0.7958], ["Hf", 0.4712, 0.5064, 0.7418], ["O", 0.5136, 0.1555, 0.8235], ["Hf", 0.1601, 0.229, 0.743], ["Hf", 0.2983, 0.3657, 0.8089], ["Hf", 0.2243, 0.84, 0.8644], ["N", 0.3214, 0.8189, 0.715], ["N", 0.7325, 0.9643, 0.897], ["O", 0.5787, 0.8347, 0.8282], ["Hf", 0.5768, 0.0044, 0.8056], ["N", 0.9867, 0.3015, 0.8837], ["O", 0.7124, 0.6189, 0.901], ["Sr", 0.3507, 0.0109, 0.9322], ["Hf", 0.9913, 0.5685, 0.7892], ["N", 0.7965, 0.8521, 0.7172], ["O", 0.6328, 0.9994, 0.7153], ["Hf", 0.4641, 0.81, 0.6865], ["O", 0.8123, 0.6687, 0.6609], ["O", 0.9738, 0.1938, 0.7155], ["O", 0.7648, 0.4659, 0.7804], ["Hf", 0.6586, 0.172, 0.6857], ["Sr", 0.5745, 0.6983, 0.8808], ["Hf", 0.9619, 0.8493, 0.8355], ["Hf", 0.6462, 0.8447, 0.7447], ["O", 0.9967, 0.1776, 0.7701], ["N", 0.0091, 0.7606, 0.877], ["O", 0.6631, 0.8361, 0.6636], ["N", 0.5076, 0.4827, 0.9561], ["O", 0.1445, 0.5167, 0.7129], ["N", 0.9912, 0.9981, 0.6625], ["O", 0.3128, 0.6822, 0.6608], ["Hf", 0.0628, 0.4453, 0.8497], ["O", 0.9894, 0.7368, 0.8013], ["O", 0.3082, 0.1694, 0.9604], ["N", 0.4937, 0.6803, 0.7164], ["N", 0.7592, 0.1445, 0.8292], ["O", 0.1794, 0.8423, 0.6592], ["O", 0.4464, 0.8336, 0.7681], ["Hf", 0.8231, 0.1908, 0.7534], ["O", 0.4886, 0.367, 0.7693], ["O", 0.897, 0.3401, 0.7827], ["O", 0.3413, 0.0292, 0.8799], ["O", 0.8514, 0.4948, 0.9077], ["Hf", 0.666, 0.4731, 0.9338], ["N", 0.3253, 0.2488, 0.8414], ["Hf", 0.2793, 0.6248, 0.9097], ["O", 0.8533, 0.642, 0.9558], ["Hf", 0.1316, 0.2092, 0.8671], ["O", 0.2202, 0.7769, 0.9079], ["O", 0.5194, 0.993, 0.9606], ["O", 0.5116, 0.5013, 0.6615], ["Hf", 0.6373, 0.3474, 0.7481], ["O", 0.0386, 0.7929, 0.7051], ["Hf", 0.1393, 0.9798, 0.6835], ["Hf", 0.02, 0.6615, 0.9257], ["O", 0.3126, 0.4653, 0.9029], ["O", 0.7144, 0.8414, 0.96], ["Hf", 0.1315, 0.6903, 0.6922], ["O", 0.3294, 0.3391, 0.7141], ["N", 0.9118, 0.4804, 0.8349], ["O", 0.2255, 0.1849, 0.7829], ["O", 0.2784, 0.4479, 0.7613], ["Hf", 0.6645, 0.7309, 0.8102], ["Hf", 0.0224, 0.3583, 0.6848], ["Hf", 0.6549, 0.9534, 0.9375], ["O", 0.294, 0.987, 0.7694], ["Hf", 0.7286, 0.3219, 0.8145], ["O", 0.6292, 0.1774, 0.886], ["Hf", 0.9127, 0.1004, 0.8105], ["Hf", 0.3523, 0.6957, 0.8233], ["N", 0.6104, 0.1597, 0.7698], ["Sr", 0.9185, 0.9102, 0.9119], ["O", 0.6199, 0.6729, 0.7675], ["O", 0.4457, 0.5696, 0.8189], ["O", 0.6505, 0.3943, 0.8482], ["O", 0.1755, 0.9474, 0.832]]}, "definitions": "The barrier for holes is the channel's valence edge less the insulator's, and that for electrons is the insulator's conduction edge less the channel's. By our own rule, the glass's valence edge passes over one filled level for every 20 anions, which in oxides usually puts it 0.2 to 0.7 eV under the highest, and with nitrogen can put it further. Its conduction edge passes over up to as many empty levels that are spread over fewer than ten atoms.", "run_times": ["r²SCAN and HSE06 on the channel's crystal (4 atoms): 11 s on 16 vCPUs (Intel Xeon).", "melt, quench and vibrations of the glass with PET-MAD, 6 runs (106 atoms): 1,792 to 1,857 s each on 4 vCPUs (AMD EPYC).", "r²SCAN relaxation of the glass in the DFT code, 6 runs (106 atoms): 290 to 1,511 s each on 16 vCPUs (AMD EPYC, Intel Xeon).", "levels of the glass in the DFT code, once with HSE06 and twice with dielectric-dependent PBE0, 6 runs (106 atoms): 630 to 1,438 s each on 16 vCPUs (AMD EPYC, Intel Xeon).", "melt and quench of the insulator on the channel with PET-MAD, 10 runs (282 atoms): 533 to 1,415 s each on 16 vCPUs (AMD EPYC, Intel Xeon).", "r²SCAN relaxation of the stack in the DFT code, 10 runs (372 atoms): 473 to 974 s each on 16 vCPUs (AMD EPYC, Intel Xeon)."]}